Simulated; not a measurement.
{"property": "hyperfine couplings of a paramagnetic defect, as ESR and ENDOR would see them", "host": "rutile TiO₂", "formula": "TiO2", "defect": "Ga on a site of Ti next to Ga on a site of Ti", "symbol": "Ga_Ti–Ga_Ti", "charge": -1, "spin_S": "1/2", "method": "Every coupling is calculated by DFT, and not measured, in the plane-wave PAW program VASP 6.6.1 (a patched build), with the tensors as in Szász, Hornos, Marsman and Gali (Phys. Rev. B 88, 075202). Each is under its method's name: the screened hybrid HSE06; DD-PBE0, an unscreened hybrid with a share of 1/ε∞ = 0.143 of exact exchange (with ε∞ from r²SCAN in our DFT code); the meta-GGA r²SCAN; or the GGA PBEsol. With less exact exchange a trapped carrier tends to spread further. The cell has 144 sites, on r²SCAN's lattice from our DFT code, with the Γ point alone, a cutoff of 405 eV and the PAW files Ga_d_GW, O and Ti_sv. The starting structure and the spin came from an earlier search over sites, shapes and spins, in r²SCAN and HSE06 in our DFT code. HSE06 relaxed it at that spin, aiming at forces under 0.05 eV/Å. Each method was then made self-consistent at that one structure and spin, from HSE06's orbitals. The contact term includes VASP's perturbative term for the core's polarisation at O and Ti, which VASP finds with a GGA's potential in every method. It leaves out the frozen core's polarisation at Ga. The calculation is scalar-relativistic, with no spin–orbit coupling, and so has no g shift and no orbital term. It has no vibrations either. Nuclear spins, moments and abundances are from EasySpin's table, after Stone (IAEA INDC(NDS)-0658 and 0650).", "lab_check": "For nuclei other than transition-metal guests' own, the method passed its check against 73 measured couplings of 45 centres: HSE06's median error in a coupling's size was 7%, with 65 within 30%. DD-PBE0's was 7%, r²SCAN's 10% and PBEsol's 19%. HSE06's median error in 16 measured quadrupole couplings' sizes was 8%, and 58 of 71 centres had the point group of their source's model. Signs weren't checked, and many of the measured values were read from abstracts or from others' tables. Another 8 measured centres have no finished calculation.", "known_error": "In tests in HSE06 on a few centres, the largest coupling of the atom with the most spin changed by up to 7% in a cell twice as large (5 centres, in SiC, AlN, Si₃N₄ and HfO₂), by up to 3% with a higher cutoff and finer grids (9 centres), and by under 1% when relaxed further (10). In the first two of those tests, weaker couplings changed by up to 11% and 6%. All of those were at the Γ point. For five more centres in smaller cells of InGaZnO₄, In₂O₃ and ZnO, three of them at a mean-value point, the higher cutoff and finer grids changed none by over 4%. In narrower gaps the spin reaches further, and the errors are larger: for Se⁺ in Si, in PBEsol, 512 sites on a mesh changed the nearest Si's coupling by about 20%, and a weaker one by over a factor of two. Each PAW file was tested on a few small radicals or free ions, against all-electron X2C in PySCF in the same functional, with the coupling's operator by our own code. Each isotope below has VASP's error in a for the worst test with s-like spin, and for the worst with pure p or d spin, whose a comes from polarisation alone, where there was such a test. Those errors are percentages of the all-electron HSE06 value, and a positive one lies on the side away from zero. With p or d spin, much of r²SCAN's and PBEsol's difference from HSE06 in a is this error in the core's treatment, so b and the atoms' spins compare the functionals more fairly. The field gradients weren't tested in that way. Quadrupole couplings of B, Zn, Ga, Ge and In may be somewhat off. Searching 61 defects again, with three times the random moves, found a lower state at 7 of their 183 stable charges (4%).", "definitions": "Couplings are for H = S·A·I, with the state's whole spin S, and include the sign of the isotope's magnetic moment. The isotropic part a is the contact term. The axial part b is half of the dipolar principal value of largest size, so an axial tensor has a + 2b along its axis and a − b across it. At g = 2, 28.0 MHz splits a line by 1 mT. Vzz is the electric field gradient's principal value of largest size, and η is |Vxx − Vyy|/|Vzz|. In the methods other than HSE06, b and Vzz are from the principal values whose axes lie nearest to HSE06's. An atom's spin is the net spin, in electrons, of all the space that is nearer to it than to any other atom, so a vacancy's is shared among its neighbours. The parts by angular momentum are those within its PAW sphere, which misses much of a diffuse orbital and can take in some of a neighbour's. Places are in Å from the defect's middle. They and the axes are in the Cartesian frame of the primitive cell below. A small v is a vacancy.", "notes": ["In the search this charge was never the lowest, at any Fermi level in the gap, so it would be seen only out of equilibrium, as after light or irradiation."], "structure_in_HSE06": {"in_words": "One Ga lies on a 6-fold site of Ti, with 6 O at 1.93 to 2.04 Å. One Ga lies on a 6-fold site of Ti, with 6 O at 1.93 to 2.04 Å. Those two atoms are 3.03 Å apart.", "atoms_as_element_x_y_z_spin": ["Ga 0.00 0.00 -1.51 -0.01", "Ga 0.00 0.00 1.51 -0.01", "O 0.87 -0.87 -3.00 0.00", "O 0.87 -0.87 3.00 0.00", "O 0.86 -0.86 0.00 0.00", "O -0.94 0.95 2.97 0.00", "O -0.95 0.95 -2.97 0.00", "O -1.47 -1.35 1.46 0.02", "O 1.35 1.47 -1.46 0.02", "O 1.34 1.47 1.46 0.02", "O -1.47 -1.35 -1.47 0.02", "O -0.97 0.97 0.00 0.90"]}, "spin_on_all_atoms_by_element": {"HSE06": {"Ga": -0.01, "O": 1.04, "Ti": -0.03}, "DD-PBE0": {"Ga": -0.01, "O": 1.06, "Ti": -0.04}, "r²SCAN": {"Ga": -0.01, "O": 1.07, "Ti": -0.06}, "PBEsol": {"Ga": -0.01, "O": 1.09, "Ti": -0.09}}, "isotopes": {"⁶⁹Ga": {"I": "3/2", "γ/2π_MHz/T": 10.248, "Q_barn": 0.171, "natural_abundance_percent": 60.108, "tests_on_radicals": {"with s-like spin": {"all_electron_a_in_HSE06_MHz": 1783, "VASP's_error_percent": {"HSE06": -1, "r²SCAN": -3, "PBEsol": 0}}, "with pure p spin": {"all_electron_a_in_HSE06_MHz": -310, "VASP's_error_percent": {"HSE06": 22, "r²SCAN": 31, "PBEsol": 5}}, "VASP's_error_in_b_in_HSE06_percent": -2}}, "¹⁷O": {"I": "5/2", "γ/2π_MHz/T": -5.774, "Q_barn": -0.0256, "natural_abundance_percent": 0.038, "tests_on_radicals": {"with s-like spin": {"all_electron_a_in_HSE06_MHz": -275, "VASP's_error_percent": {"HSE06": 3, "r²SCAN": 15, "PBEsol": 6}}, "with pure p spin": {"all_electron_a_in_HSE06_MHz": -58.8, "VASP's_error_percent": {"HSE06": 5, "r²SCAN": 69, "PBEsol": 19}}, "VASP's_error_in_b_in_HSE06_percent": 2}}, "⁴⁷Ti": {"I": "5/2", "γ/2π_MHz/T": -2.404, "Q_barn": 0.302, "natural_abundance_percent": 7.44, "tests_on_radicals": {"with pure d spin": {"all_electron_a_in_HSE06_MHz": 54.8, "VASP's_error_percent": {"HSE06": 21, "r²SCAN": -7}}, "with s-like spin": {"all_electron_a_in_HSE06_MHz": -40.1, "VASP's_error_percent": {"HSE06": -18, "r²SCAN": 28, "PBEsol": -20}}, "VASP's_error_in_b_in_HSE06_percent": 6}}}, "about_the_shells": "No symmetry was imposed on the runs. The approximate point group has those of the crystal's operations that keep the nearby atoms within 0.07 Å (0.2 Å in a flexible network, if its bonds match), and the main spins and their couplings within 15%, in HSE06 or on a mesh if one was run. Spins and tensors are averaged over it, since the supercell and its k-point often have less symmetry than the defect. Where they split like nuclei by more than that, the group found is too low. A shell is the nuclei of one element that lie about as far from the defect's middle and whose principal values match within about 5% of the largest, by symmetry or by chance. Its values are their mean, and its place, neighbours and axis are those of one of them. Only the defect's own atoms, those with the most spin and the most strongly coupled are given, and none that lies nearly as close to the defect's image in the next cell. The values are for one frozen structure, whose spin can be gathered on fewer atoms than ESR finds. A real centre that hops or tunnels between like distortions shows their average, and one on another of the host's sites may differ.", "approximate_point_group": "C2", "shells": [{"nucleus": "⁶⁹Ga", "count": 2, "role": "the defect's own", "place_Å": "0.00 0.00 -1.51", "from_the_nearest_atom_with_the_most_spin_Å": 2.04, "neighbours": "6 O at 1.93 to 2.04 Å", "spin_on_each_atom": {"HSE06": -0.006, "DD-PBE0": -0.006, "r²SCAN": -0.007, "PBEsol": -0.005}, "spin_in_its_sphere_in_HSE06": {"s": -0.003, "p": -0.006}, "isotropic_a_MHz": {"HSE06": -53.7, "DD-PBE0": -54.1, "r²SCAN": -56.5, "PBEsol": -55.9}, "axial_b_MHz": {"HSE06": -0.75, "DD-PBE0": -0.63, "r²SCAN": -0.89, "PBEsol": -0.52}, "principal_values_in_HSE06_MHz": [-55.2, -53.1, -52.7], "axis_of_b_in_HSE06": "0.63 -0.63 -0.46", "quadrupole_coupling_eQVzz/h_MHz": {"HSE06": -11.0, "DD-PBE0": -10.5, "r²SCAN": -10.3, "PBEsol": -9.95}, "η_in_HSE06": 0.03}, {"nucleus": "¹⁷O", "count": 1, "role": "the one with the most spin in HSE06", "place_Å": "-0.97 0.97 0.00", "neighbours": "2 Ga at 2.04 Å and 1 Ti at 2.16 Å", "spin_on_each_atom": {"HSE06": 0.902, "DD-PBE0": 0.83, "r²SCAN": 0.796, "PBEsol": 0.54}, "spin_in_its_sphere_in_HSE06": {"s": 0.013, "p": 0.718}, "isotropic_a_MHz": {"HSE06": -53.9, "DD-PBE0": -42.7, "r²SCAN": -98.5, "PBEsol": -21.5}, "core's_part_of_a_in_HSE06_MHz": 114, "axial_b_MHz": {"HSE06": -133, "DD-PBE0": -123, "r²SCAN": -119, "PBEsol": -77.8}, "principal_values_in_HSE06_MHz": [-319, 79.2, 78.6], "axis_of_b_in_HSE06": "0.71 0.71 0.00", "quadrupole_coupling_eQVzz/h_MHz": {"HSE06": -13.9, "DD-PBE0": -12.4, "r²SCAN": -11.6, "PBEsol": -5.59}, "η_in_HSE06": 0.03}, {"nucleus": "¹⁷O", "count": 4, "place_Å": "-3.24 1.45 -1.46", "from_the_nearest_atom_with_the_most_spin_Å": 2.74, "neighbours": "3 Ti at 1.94 to 2.00 Å", "spin_on_each_atom": {"HSE06": 0.017, "DD-PBE0": 0.025, "r²SCAN": 0.027, "PBEsol": 0.033}, "spin_in_its_sphere_in_HSE06": {"s": 0.001, "p": 0.016}, "isotropic_a_MHz": {"HSE06": -3.09, "DD-PBE0": -2.88, "r²SCAN": -4.44, "PBEsol": -2.21}, "core's_part_of_a_in_HSE06_MHz": 2.69, "axial_b_MHz": {"HSE06": -3.41, "DD-PBE0": -4.56, "r²SCAN": -4.82, "PBEsol": -5.44}, "principal_values_in_HSE06_MHz": [-9.9, 0.36, 0.28], "axis_of_b_in_HSE06": "0.79 -0.42 0.45", "quadrupole_coupling_eQVzz/h_MHz": {"HSE06": 1.86, "DD-PBE0": 1.6, "r²SCAN": 1.47, "PBEsol": 1.15}, "η_in_HSE06": 0.68}, {"nucleus": "⁴⁷Ti", "count": 1, "place_Å": "-2.49 2.50 0.00", "from_the_nearest_atom_with_the_most_spin_Å": 2.16, "neighbours": "6 O at 1.82 to 2.16 Å", "spin_on_each_atom": {"HSE06": -0.018, "DD-PBE0": -0.02, "r²SCAN": -0.021, "PBEsol": -0.018}, "spin_in_its_sphere_in_HSE06": {"s": -0.001, "p": -0.003, "d": -0.017}, "isotropic_a_MHz": {"HSE06": 2.57, "DD-PBE0": 2.26, "r²SCAN": 3.44, "PBEsol": 1.68}, "core's_part_of_a_in_HSE06_MHz": -0.9, "axial_b_MHz": {"HSE06": -0.15, "DD-PBE0": -0.16, "r²SCAN": -0.2, "PBEsol": -0.14}, "principal_values_in_HSE06_MHz": [2.86, 2.6, 2.26], "quadrupole_coupling_eQVzz/h_MHz": {"HSE06": -14.3, "DD-PBE0": -12.4, "r²SCAN": -12.1, "PBEsol": -6.84}, "η_in_HSE06": 0.21}, {"nucleus": "⁴⁷Ti", "count": 2, "place_Å": "2.20 2.33 2.95", "from_the_nearest_atom_with_the_most_spin_Å": 4.53, "neighbours": "6 O at 1.92 to 2.01 Å", "spin_on_each_atom": {"HSE06": 0.0, "DD-PBE0": 0.0, "r²SCAN": 0.0, "PBEsol": -0.001}, "isotropic_a_MHz": {"HSE06": -0.31, "DD-PBE0": -0.31, "r²SCAN": -0.33, "PBEsol": -0.08}, "core's_part_of_a_in_HSE06_MHz": -0.01, "axial_b_MHz": {"HSE06": -0.11, "DD-PBE0": -0.12, "r²SCAN": -0.12, "PBEsol": -0.09}, "principal_values_in_HSE06_MHz": [-0.54, -0.21, -0.19], "axis_of_b_in_HSE06": "0.48 0.55 0.68", "quadrupole_coupling_eQVzz/h_MHz": {"HSE06": -20.6, "DD-PBE0": -19.9, "r²SCAN": -19.9, "PBEsol": -18.5}, "η_in_HSE06": 0.5}], "agreement_between_methods": {"about": "Each is against HSE06. The overlap is 1 − Σ|s − s′|/Σ(|s| + |s′|) over all atoms, and is 1 where their spins are the same. The counts and the mean are over the shells above that have a principal value of 5 MHz or more in HSE06, and the mean is of the changes' sizes, in the principal value whose axis lies nearest to that of HSE06's largest.", "DD-PBE0": {"overlap_of_the_atoms'_spins": 0.92, "shells_with_the_same_sign_of_a": "3 of 3", "same_strongest_shell": true, "mean_change_in_the_largest_principal_value_percent": 10}, "r²SCAN": {"overlap_of_the_atoms'_spins": 0.88, "shells_with_the_same_sign_of_a": "3 of 3", "same_strongest_shell": true, "mean_change_in_the_largest_principal_value_percent": 18}, "PBEsol": {"overlap_of_the_atoms'_spins": 0.64, "shells_with_the_same_sign_of_a": "3 of 3", "same_strongest_shell": true, "mean_change_in_the_largest_principal_value_percent": 27}}, "host_crystal": {"space_group": "P4_2/mnm", "primitive_cell_Å": ["0.0000 0.0000 2.9532", "4.5962 0.0000 0.0000", "0.0000 4.5962 0.0000"], "supercell_matrix": [[3, 0, 2], [-3, 2, 0], [-3, 0, 2]], "nearest_image_Å": 12.8}, "run_times": ["a rough start in PBEsol or PBEsol+U, an HSE06 relaxation, and the couplings in HSE06 and then in the three other methods, in VASP (144 atoms): 4,694 s on 16 vCPUs (Intel Xeon)."]}